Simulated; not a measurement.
{"formula": "Rb3LiCo2F9", "space_group": "P-1", "property": "band gap", "method": {"name": "HSE06, without phonons or spin–orbit coupling", "program": "dft", "known_error": "In our tests on 44 magnetic insulators of 3d metals, HSE06 missed the measured gap, mostly an edge of absorption, by 0.7 eV on average, and was usually too wide."}, "notes": ["Whether the gap is direct is judged in the zone of the magnetic cell, which is twice as large as the crystal's primitive cell and folds its bands.", "HSE06 can hold up moments and open a false gap in a compound that is really a metal, as many with one d electron or a mixed valence are.", "The remaining notes are on the crystal's structure and ground state.", "The crystal's structure is within 0.1 Å of space group C2/m.", "r²SCAN+U can choose the wrong magnetic order, or give one to a crystal that really has none.", "With a U, an order of the d orbitals can distort a crystal far more than it really does."], "values": {"band_gap_eV": 0.32, "gap_type": "direct", "least_direct_gap_eV": 0.32, "sizes_of_the_largest_moments_within_atomic_spheres_μB": {"Co": 2.94, "F": 0.1}}, "structure": {"cell": {"a": 5.778, "b": 5.78, "c": 7.076, "alpha": 89.41, "beta": 89.84, "gamma": 60.16}, "sites": [["Rb", "1a", 0, 0, 0], ["Rb", "2i", 0.3335, 0.3317, 0.6559], ["Li", "1b", 0, 0, 0.5], ["Co", "2i", 0.3337, 0.3346, 0.1684], ["F", "1c", 0, 0.5, 0], ["F", "1d", 0.5, 0, 0], ["F", "1e", 0.5, 0.5, 0], ["F", "2i", 0.1721, 0.1736, 0.3209], ["F", "2i", 0.1723, 0.6574, 0.3225], ["F", "2i", 0.3438, 0.8269, 0.6786]], "relaxed_in": "r²SCAN+U (U = 2.3 eV on Co)", "starting_structure": "a calculated one from the Alexandria database"}, "ground_state": {"method": "r²SCAN+U", "program": "dft", "energy_above_hull_meV_per_atom": 30, "band_gap_eV": 0.07, "magnetic_order": "antiferromagnetic"}, "notes_on_the_results": {"notes": ["The remaining notes are on the crystal's structure and ground state.", "The crystal's relaxation began in space group P-3m1 with 15 atoms in the primitive cell, and didn't keep that symmetry."]}, "run_times": {"this_property": ["HSE06 single point with band energies, 3 runs (30 atoms, 18 k-points, bands at 7 k-points, spin-polarised): 3.0 to 3.3 min each on 16 vCPUs (Intel Xeon), summing to 9.4 min.", "PBEsol+U single point, 2 runs (30 atoms, 8 k-points, spin-polarised): 16 to 27 s each on 4 vCPUs (Intel Xeon).", "PBEsol+U search for the lowest filling of the orbitals (30 atoms, 8 k-points, spin-polarised, light settings): 2.8 min on 4 vCPUs (Intel Xeon).", "Together these used 2.7 vCPU-hours."]}}